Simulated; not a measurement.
{"formula": "Ta4MoFe", "space_group": "P4/mmm", "property": "surface energy and work function", "of": {"face": "(0 0 1)", "termination": "half a plane of Fe, with Ta at 1.49 Å beneath it as cut"}, "method": {"name": "r²SCAN on a slab", "program": "dft", "known_error": "In our r²SCAN tests on four faces of Fe and Ni, work functions were 0.25 to 1.0 eV too low, and Fe's mean surface energy matched measurement; other magnets' are untested."}, "notes": ["The slab was started in the crystal's magnetic order, and no other was tried at the face.", "The surface stress is rough: in our test on one face of a metal, it went from 0.8 to 1.9 N/m with the mesh and the thickness.", "The moments are sizes, for each element's outermost atoms, however deep those lie. Each is within a sphere whose radius is about 0.4 of its atom's shortest bond, so a change in that bond at the face changes the value by that alone.", "The cut leaves half of one plane on each side, and a face that ends in a whole plane can have very different values.", "The cut breaks 49.6 Ta–Fe (2.70 to 3.27 Å) and 9.9 Ta–Ta (2.98 Å) bonds per nm², for the two new faces together.", "The slab is bare and stoichiometric. A learned potential (PET-OMat) chose its cut and starting positions, from which r²SCAN relaxed it. A reconstruction may have been missed, and no other thickness was tried.", "The values leave out spin–orbit coupling.", "The remaining notes are on the crystal's structure and ground state.", "r²SCAN puts the magnetic metals Cr, Fe and Co too low in energy beside many of their compounds, so one that has been made can seem unstable, most of all where that element is among its competing phases.", "r²SCAN can give a metal moments that are too large, or that the real one lacks, and can choose the wrong order."], "structure": {"cell": {"a": 3.176, "c": 9.739}, "sites": [["Ta", "2g", 0, 0, 0.347], ["Ta", "2h", 0.5, 0.5, 0.1638], ["Mo", "1a", 0, 0, 0], ["Fe", "1d", 0.5, 0.5, 0.5]], "relaxed_in": "r²SCAN", "starting_structure": "a calculated one from the Alexandria database", "slab": {"atoms": 24, "thickness_A": 19.5, "surface_cell": {"a": 3.18, "b": 6.35, "gamma": 90.0}}}, "values": {"surface_energy_J_per_m2": 2.91, "work_function_eV": 4.27, "tensile_surface_stress_averaged_over_directions_N_per_m": 1.1, "outer_atoms_move_out_from_slab_middle_A": {"Fe": -0.2}, "moment_within_spheres_of_topmost_atoms_μB": {"Fe": 2.49}, "their_moment_within_spheres_in_the_crystal_μB": {"Fe": 1.64}}, "ground_state": {"method": "r²SCAN", "program": "dft", "energy_above_hull_meV_per_atom": 17, "magnetic_order": "antiferromagnetic"}, "notes_on_the_results": {"notes": ["Another cut of this face gives 3.25 J/m², as the mean of its two sides."]}, "run_times": {"this_property": ["The learned potential PET-OMat, first guess at the structure, which DFT may not use (12 atoms): 11 s on 4 vCPUs (AMD EPYC).", "The learned potential PET-OMat, screening and relaxations of candidate slabs, 4 runs (at most 96 atoms): from 24 s (1 face) to 2.9 min (14 faces) on 16 vCPUs, summing to 4.6 min.", "r²SCAN relaxation in a fixed cell, 4 runs (spin-polarised, cell with vacuum): from 23 s (12 atoms, 144 k-points, 5 steps) to 10 min (60 atoms, 24 k-points, 7 steps) on 16 vCPUs (Intel Xeon), summing to 24 min.", "r²SCAN relaxation in a fixed cell (24 atoms, 72 k-points, spin-polarised, cell with vacuum, 6 steps): 6 s on one H100 GPU.", "r²SCAN single point, 8 runs (spin-polarised): from 44 s (12 atoms, 1,296 k-points) to 6.8 min (60 atoms, 36 k-points, cell with vacuum) on 16 vCPUs, summing to 26 min.", "r²SCAN single point (24 atoms, 162 k-points, spin-polarised, cell with vacuum): 6 s on one H100 GPU.", "Together these used 15 vCPU-hours and 12 s of an H100.", "These runs were for 5 cuts of its faces together."]}}